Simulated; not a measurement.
{"formula": "Pd4Au3", "space_group": "C2/m", "property": "orbital make-up of the electronic states", "method": {"name": "r²SCAN, with Löwdin's projections of the states", "program": "our DFT code", "known_error": "In our tests on 61 crystals, our DFT code and VASP agreed within 0.05 eV on a centre and 1 point on a share nine times in ten, but another choice of orbitals often changes a share by 10 to 60% of itself, and typically moves a centre by 0.1 eV, or by 0.3 for an early metal's d and 0.7 for a metal's p."}, "notes": ["Our DFT code projects the states on free atoms' orbitals, made orthogonal by Löwdin's method, and our own script averages over energy, so counts and shares are approximate.", "A shell's centre is the mean energy of the middle 80% of its filled states, over all its element's atoms, and its marks are the means around their 10% and 90% points. Its count includes its share of the bonds, so a formally empty shell has one too.", "Energies are from the Fermi level, and states are counted down to −12 eV. A shell may have gaps between its marks, so its centre is a mean and needn't be a level. Weight in a distant band can pull a mark far out, and the centre too.", "Densities of states are of both spins, and are converged to about 5%, except beside narrow peaks and in dips. Those at the Fermi level are averaged over about 0.1 eV, so beside a steep edge they take in its tail.", "The rest of the states lies in shells that aren't named, such as most elements' outer s, or in no orbital, as between the atoms. Most metals' empty p shells aren't projected on, so their neighbours' counts and shares take in part of that weight.", "These states are calculated without spin–orbit coupling, which would split Au 5d."], "values": {"filled_shells": {"Pd 4d": {"electrons_per_atom": 9.4, "centre_eV": -2.03, "lower_mark_eV": -4.3, "upper_mark_eV": -0.4}, "Au 5d": {"electrons_per_atom": 9.7, "centre_eV": -3.98, "lower_mark_eV": -5.7, "upper_mark_eV": -1.4}}, "states_at_the_fermi_level_per_eV_per_atom": 0.77, "mean_states_per_eV_per_atom_in_ranges_from_the_fermi_level": {"−1.5 to 0 eV": 1.74, "−0.3 to 0 eV": 1.3, "0 to 0.3 eV": 0.52, "0 to 1.5 eV": 0.32}, "shares_at_the_fermi_level_percent": {"Pd 4d": 78, "Au 5d": 10, "the rest": 12}, "states_at_the_fermi_level_per_eV_per_atom_of_its_element": {"Pd 4d": 1.05, "Au 5d": 0.18}}, "structure": {"cell": {"a": 14.049, "b": 2.757, "c": 6.745, "beta": 118.6}, "sites": [["Pd", "4i", 0.1445, 0, 0.828], ["Pd", "4i", 0.4369, 0, 0.5964], ["Au", "2a", 0, 0, 0], ["Au", "4i", 0.2173, 0, 0.2902]], "relaxed_in": "r²SCAN", "starting_structure": "a calculated one from the Alexandria database"}, "ground_state": {"method": "r²SCAN", "program": "our DFT code", "energy_above_hull_meV_per_atom": 99, "magnetic_order": "none"}, "notes_on_the_results": {"notes": ["Within 1.5 eV of the Fermi level the density of states, per eV and atom and averaged over about 0.1 eV, is highest (2.46) at −0.40 eV. Within 1.5 eV of the Fermi level it is lowest (0.27) at +0.75 eV.", "The remaining notes are on the crystal's structure and ground state.", "Another structure of this formula, one from Alexandria in space group Immm, lies 87 meV per atom below the crystal."]}, "run_times": {"this_property": ["Our DFT code, r²SCAN single point with density of states (7 atoms, 1,014 k-points, 6,336-point k-mesh for the density of states): 83 s on 16 vCPUs (Intel Xeon)."]}}